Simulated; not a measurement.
{"material": "Pm-3m TiRe(100) on Fm-3m NbN(100)", "family": "joints between two conductors", "design": {"substrate": "NbN", "film": "TiRe", "fit": 1}, "method": "One abrupt interface between two stoichiometric slabs in vacuum, at 0 K, with the film strained to the substrate. Indices are on the axes of each space group's standard setting. Each crystal was relaxed beforehand in r²SCAN+rVV10 in VASP. The learned potential PET-MAD ranked its faces and endings, and with D3 chose the arrangement, and but for magnetic metals and some other magnets set the film's thinning and inner displacements and each slab's far face, which DFT holds as they are. r²SCAN+rVV10 in our DFT code (PAW, 480 eV, dipole correction) relaxed up to 6 Å on each side of the interface, and the same atoms of each slab alone, for up to three pairs of endings. The values are those of the pair with the highest work of separation less the cost of its two cuts, which is the potential's less what the bare slabs gain in DFT.", "check_against_measurements": {"summary": "The works were compared with published values for 30 pairs. The 6 pairs of solid elements, whose values rest on estimated surface energies, were 0.27 J/m² off (root mean square), but the 24 of a metal on a carbide, nitride or boride, mostly measured as liquid drops and then raised by 28% (the median by which the solid metals' calculated surface energies exceed their liquids' measured surface tensions), were 1.3 J/m² too high on average, and their differences hardly beat predicting none (1.15 against 1.26 J/m²). The work functions of 41 faces, nearly all of elements, were 0.31 eV off, and 0.11 eV too low on average. Works between other compounds, and the distance, are unchecked. About a fifth of the library was added after this comparison: most of its magnets, ordered alloys and semimetals, every crystal of over 24 atoms, and those with Pr, Nd or a noble gas.", "properties": {"work of separation": {"bar": "missed, with an error in a change of 1.18 J/m², against a bar of 0.45 and 1.44 for predicting no change", "least_change_taken_as_resolved": "1.45 J/m²"}, "contact potential": {"bar": "missed, with an error in a change of 0.41 eV, against a bar of 0.30 and 0.82 for predicting no change", "least_change_taken_as_resolved": "0.45 eV"}}}, "warnings": ["Nothing tests how far the two crystals would react in time, or whether this interface could be grown. Other faces, endings or oxygen contents can give very different values."], "substrate": {"formula": "NbN", "space_group": "Fm-3m", "lattice_lengths_A": [4.404, 4.404, 4.404], "face": "(100)", "cells_in_the_ending": 1, "outer_planes_before_relaxing": "NbN, NbN at 2.2 Å", "on_the_relaxed_bare_face": "each element's outermost atom lies at a depth of 0.0 Å for N and 0.4 Å for Nb", "bare_work_function_eV": 3.28}, "film": {"formula": "TiRe", "space_group": "Pm-3m", "lattice_lengths_A": [3.097, 3.097, 3.097], "face": "(100)", "cells_in_the_ending": 1, "outer_planes_before_relaxing": "Re, Ti at 1.5 Å", "on_the_relaxed_bare_face": "each element's outermost atom lies at a depth of 0.0 Å for Re and 1.4 Å for Ti", "note": "The lattice lengths are the unstrained crystal's, and the bare levels the strained film's.", "bare_work_function_eV": 4.29}, "fit": "1 cell of TiRe(100) on 1 of NbN(100), with [001] along [011], in 9.7 Å² and 20 atoms; the film is strained by +0.6% and +0.6% in the plane and −0.6% along its normal", "values": {"work_of_separation_J_per_m2": 6.9, "shortest_distance_across_A": 2.1, "contact_potential_eV": 1.01}, "standard_errors": {}, "definitions": {"work_of_separation_J_per_m2": "The energy to part the interface into two relaxed slabs, with the film still strained.", "shortest_distance_across_A": "The shortest distance between an atom of the substrate and one of the film.", "contact_potential_eV": "The film's work function less the substrate's, on the bare faces that join."}, "search": ["the learned potential PET-MAD, with D3's dispersion, relaxed 32 placings of 2 pairs of endings, and has a work of separation of 6.95 J/m² for this one", "NbN ends, before relaxing and in one cell of its face, in NbN, NbN at 2.2 Å", "TiRe ends, before relaxing and in one cell of its face, in Re, Ti at 1.5 Å"], "other_endings": [], "bonding": "shortest distance across 2.10 Å (Re–N, the film's atom first); contacts within 1.17 times their covalent radii and 0.7 Å of both atoms' shortest: Re–N 10.3 per nm² at 2.10 Å, Ti–Nb 10.3 per nm² at 3.31 Å", "structure": {"cell_A": [[3.114, 0.0, 0.0], [0.0, 3.114, 0.0], [0.0, 0.0, 38.4]], "symbols": "Nb N Nb N Nb N Nb N Nb N Nb N Ti Re Ti Re Ti Re Ti Re", "substrate_atoms": 12, "positions_from_the_learned_potential_A": [[1.56, 1.56, 7.57], [0.01, 0.0, 7.29], [0.0, 0.0, 9.49], [1.56, 1.56, 9.68], [1.56, 1.56, 11.84], [0.0, -0.0, 11.84], [3.11, 0.03, 14.17], [1.55, 1.58, 13.95], [1.56, 1.56, 16.14], [0.01, 3.11, 16.42], [0.0, 0.01, 18.7], [1.56, 1.56, 18.34], [0.0, 0.0, 31.11], [1.56, 1.56, 29.76], [0.0, 0.0, 28.12], [1.56, 1.56, 26.6], [3.11, 0.0, 25.06], [1.56, 1.56, 23.52], [0.0, 0.0, 22.0], [1.56, 1.56, 20.47]], "relaxed_positions_A": [[1.56, 1.56, 7.57], [0.01, 0.0, 7.29], [0.0, 0.0, 9.49], [1.56, 1.56, 9.68], [1.56, 1.56, 11.84], [0.0, 0.0, 11.84], [2.98, 0.16, 14.1], [1.42, 1.71, 13.93], [1.6, 1.51, 16.1], [0.03, 3.08, 16.34], [0.01, -0.01, 18.62], [1.57, 1.54, 18.3], [0.02, -0.02, 31.07], [1.57, 1.54, 29.72], [0.02, -0.02, 28.08], [1.57, 1.54, 26.56], [3.13, -0.02, 25.01], [1.57, 1.54, 23.47], [0.01, -0.02, 21.93], [1.57, 1.54, 20.4]], "largest_force_eV_per_A": 0.06}, "run_times": ["structure search with the learned potential PET-MAD and D3 (20 atoms): 84 s on 16 vCPUs (Intel Xeon).", "r²SCAN+rVV10 relaxation of a slab in our DFT code, 3 runs (8 to 20 atoms): 24 to 135 s each on 16 vCPUs (Intel Xeon).", "r²SCAN+rVV10 single point of a slab in our DFT code, 3 runs (8 to 20 atoms): 12 to 44 s each on 16 vCPUs (Intel Xeon)."]}